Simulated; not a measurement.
{"formula": "UCu5Sn", "space_group": "P6_3/mmc", "property": "orbital make-up of the electronic states", "method": {"name": "r²SCAN, with Löwdin's projections of the states", "program": "our DFT code", "known_error": "In our tests on 61 crystals, our DFT code and VASP agreed within 0.05 eV on a centre and 1 point on a share nine times in ten, but another choice of orbitals often changes a share by 10 to 60% of itself, and typically moves a centre by 0.1 eV, or by 0.3 for an early metal's d and 0.7 for a metal's p."}, "notes": ["Our DFT code projects the states on free atoms' orbitals, made orthogonal by Löwdin's method, and our own script averages over energy, so counts and shares are approximate.", "A shell's centre is the mean energy of the middle 80% of its filled states, over all its element's atoms, and its marks are the means around their 10% and 90% points. Its count includes its share of the bonds, so a formally empty shell has one too.", "Energies are from the Fermi level, and states are counted down to −12 eV, or −17 for U 6d, Sn 5s and Sn 5p. A shell may have gaps between its marks, so its centre is a mean and needn't be a level. Weight in a distant band can pull a mark far out, and the centre too.", "In reality the 5f states of U are much changed by spin–orbit coupling and by correlation, which are left out, so their figures are only a rough guide.", "Densities of states are of both spins, and are converged to about 5%, except beside narrow peaks and in dips. Those at the Fermi level are averaged over about 0.1 eV, so beside a steep edge they take in its tail.", "The rest of the states lies in shells that aren't named, such as most elements' outer s, or in no orbital, as between the atoms. Most metals' empty p shells aren't projected on, so their neighbours' counts and shares take in part of that weight.", "The d shell of U is wide enough to take in part of the neighbours' states, so its weight in the filled states and at the Fermi level can be too high.", "These states are calculated without spin–orbit coupling, which would split Sn 5p.", "The remaining notes are on the crystal's structure and ground state.", "A partly filled 5f shell has several states in r²SCAN, and a calculation can end in one that is up to 0.1 eV per atom above the lowest, with another gap and another ranking of the magnetic orders. In our tests, r²SCAN's volumes for metals with moments on uranium ran from 4% too small to 7% too large.", "DFT can miss strong correlation in the 5f bands of uranium, so the real states at the Fermi level may be quite different.", "r²SCAN can give a metal moments that are too large, or that the real one lacks, and can choose the wrong order."], "caution": "The crystal's structure or ground state is in some doubt; see the notes after the results.", "structure": {"cell": {"a": 4.961, "c": 20.306}, "sites": [["U", "2a", 0, 0, 0], ["U", "2c", "1/3", "2/3", 0.25], ["Cu", "2b", 0, 0, 0.25], ["Cu", "2d", "1/3", "2/3", 0.75], ["Cu", "4f", "1/3", "2/3", 0.5453], ["Cu", "12k", 0.1663, 0.3326, 0.6479], ["Sn", "4f", "1/3", "2/3", 0.0845]], "relaxed_in": "r²SCAN", "starting_structure": "a calculated one from the Materials Project"}, "values": {"filled_shells": {"U 6d": {"electrons_per_atom": 3.0, "centre_eV": -3.2, "lower_mark_eV": -6.8, "upper_mark_eV": -0.4}, "U 5f": {"electrons_per_atom": 3.0, "centre_eV": -0.57, "lower_mark_eV": -2.5, "upper_mark_eV": -0.1}, "Cu 3d": {"electrons_per_atom": 9.7, "centre_eV": -3.23, "lower_mark_eV": -4.4, "upper_mark_eV": -2.1}, "Sn 5s": {"electrons_per_atom": 1.4, "centre_eV": -8.05, "lower_mark_eV": -9.6, "upper_mark_eV": -2.8}, "Sn 5p": {"electrons_per_atom": 3.2, "centre_eV": -3.28, "lower_mark_eV": -6.1, "upper_mark_eV": -0.6}}, "states_at_the_fermi_level_per_eV_per_atom": 0.47, "mean_states_per_eV_per_atom_in_ranges_from_the_fermi_level": {"−1.5 to 0 eV": 0.68, "−0.3 to 0 eV": 0.78, "0 to 0.3 eV": 0.36, "0 to 1.5 eV": 0.61}, "shares_at_the_fermi_level_percent": {"U 5f": 46, "U 6d": 15, "Cu 3d": 12, "Sn 5p": 10, "Sn 5s": 1, "the rest": 16}, "states_at_the_fermi_level_per_eV_per_atom_of_its_element": {"U 6d": 0.5, "U 5f": 1.53, "Cu 3d": 0.08, "Sn 5s": 0.023, "Sn 5p": 0.33}}, "ground_state": {"method": "r²SCAN", "program": "our DFT code", "energy_above_hull_meV_per_atom": 0, "magnetic_order": "antiferromagnetic"}, "notes_on_the_results": {"notes": ["Within 1.5 eV of the Fermi level the density of states, per eV and atom and averaged over about 0.1 eV, is highest (1.14) at +1.30 eV. Within 1.5 eV of the Fermi level it is lowest (0.34) at +0.30 eV.", "The remaining notes are on the crystal's structure and ground state.", "The ground state's moments on uranium are the spins alone, without the orbital moments that spin–orbit coupling brings. The real moments on uranium, and their order, may be quite different, and in many such metals they vanish.", "In its magnetic order, a distortion strains the crystal by up to 0.3%, which is averaged out in the structure that is given."]}, "run_times": {"this_property": ["Our DFT code, r²SCAN single point with density of states (56 atoms, 84 k-points, 416-point k-mesh for the density of states, spin-polarised): 2.0 h on 16 vCPUs (Intel Xeon)."]}}